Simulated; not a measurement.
{"formula": "NiFe2O4", "space_group": "Imma", "property": "relaxed structure and ground state", "method": {"name": "BLYP", "program": "dft", "in_general": "The crystal is relaxed with density functional theory in a plane-wave PAW code, using BLYP, a GGA functional, with spin. DFT starts from a learned potential's guess (PET-MAD or PET-OMat) where that lies near the starting structure, and from the starting structure too where the guess goes far. A few collinear magnetic orders are tried wherever a moment survives, and the relaxation keeps the starting symmetry unless such an order lowers it. All this is at 0 K, for perfectly ordered crystals, without zero-point energy, spin–orbit coupling, a Hubbard U or long-range dispersion forces.", "caveats": ["The ground state's runs didn't search the filling of the open d or f shell, so a state of lower energy, perhaps with a gap, may have been missed.", "The real crystal is a cubic inverse spinel, with Ni and Fe mixed on the octahedral sites. This is an ordered model of it, in Imma, whose a and b axes lie at 45° to the cube's."]}, "values": {"volume_Å3_per_atom": 10.7, "density_g_per_cm3": 5.2, "formation_energy_eV_per_atom": -1.275, "band_gap_eV": 0.0, "magnetic_order": "ferrimagnetic", "net_spin_moment_μB_per_formula_unit": 1.97, "largest_atomic_spin_moment_μB": 3.53}, "structure": {"cell": {"a": 5.959, "b": 5.993, "c": 8.386}, "sites": [["Ni", "4a", 0, 0, 0], ["Fe", "4c", 0.25, 0.25, 0.25], ["Fe", "4e", 0, 0.25, 0.6235], ["O", "8h", 0, 0.011, 0.2484], ["O", "8i", 0.241, 0.25, 0.0081]], "relaxed_in": "BLYP", "starting_structure": "a calculated one from the Materials Project", "before_relaxation": {"space_group": "Imma", "cell": {"a": 5.878, "b": 5.881, "c": 8.26}, "sites": [["Ni", "4a", 0, 0, 0], ["Fe", "4c", 0.25, 0.25, 0.25], ["Fe", "4e", 0, 0.25, 0.6225], ["O", "8h", 0, 0.0135, 0.2477], ["O", "8i", 0.2404, 0.25, 0.0084]]}}, "notes_on_the_results": {"notes": ["Relaxed NiFe₂O₄: space group Imma, 14 atoms in the primitive cell, 10.70 Å³ per atom, 5.20 g/cm³", "Neighbours: Ni has 6 O at 2.08 Å [NiO₆ octahedron, angles 87 to 93°]. Fe1 has 6 O (2 at 2.03 and 4 at 2.07 Å) [FeO₆ octahedron]. Fe2 has 4 O at 1.90 Å [FeO₄ tetrahedron]. O1 has 3 Fe (1 at 1.90 and 2 at 2.07 Å) and 1 Ni at 2.08 Å. O2 has 2 Fe at 1.90 and 2.03 Å and 2 Ni at 2.08 Å. The shortest Ni–Fe distance is 2.98 Å, Fe–Fe 2.98 Å and Ni–Ni 3.00 Å.", "Formation energy: −1.275 eV per atom, from ferromagnetic fcc Ni (space group Fm-3m), ferromagnetic bcc Fe (space group Im-3m) and O₂ molecules.", "Magnetism: ferrimagnetic, with a net moment of 1.97 μB per formula unit (μ₀M = 0.307 T). Spins are parallel out to 3.00 Å, and opposed in all of the Fe1–Fe2 pairs at 3.47 Å and in all of the Fe2–Ni pairs at 3.49 Å. The moments within atomic spheres, whose radii are about 0.4 of each atom's shortest bond and so grow with it, are Ni 1.39, Fe1 3.53, Fe2 −3.20, O1 0.11, O2 0.07 μB.", "This is the lowest state found from 31 collinear starts. On one structure close to the final one, rougher runs with fewer k-points give the states these energies in meV per Ni or Fe atom, by the share of pairs that are opposed: this order (none of Fe1–Ni at 2.98 Å and all of Fe1–Fe2 at 3.47 Å), −388; all of Fe1–Ni at 2.98 Å and all of Fe1–Fe2 at 3.47 Å, −256; half of Fe1–Ni at 2.98 Å and none of Fe1–Fe2 at 3.47 Å, −241; Fe opposed to Ni (all of Fe1–Ni at 2.98 Å and none of Fe1–Fe2 at 3.47 Å) (1.3 to 3.2 μB on Fe), −188; parallel (1.3 to 3.3 μB on Fe), 0. With each relaxed and with the full k-points, this state lies 94 meV per Ni or Fe atom below the state that parallel spins led to. Some spins of a parallel start turned over by themselves, so there is no relaxed parallel state to compare with. The list leaves out further states, from −208 up.", "Band gap (BLYP): none, as the valence and conduction bands overlap, by at least 0.19 eV. The density of states at the Fermi level, averaged over about 0.1 eV, is 0.10 per eV per atom. Its spin polarisation is 1%, in favour of the majority spin. It isn't a half-metal: the minority spin has a gap of 0.13 eV, but the Fermi level lies 0.08 eV above it."]}, "run_times": {"this_calculation": ["BLYP single point, 31 runs: from 5 s (14 atoms, 5×5×5 k-mesh, light settings) to 3.8 min (14 atoms, 5×5×5 k-mesh, spin-polarised, light settings) on 4 vCPUs (Intel Xeon), summing to 29 min.", "BLYP single point, 7 runs (spin-polarised): from 15 s to 3.2 min (both of those: 14 atoms, 5×5×5 k-mesh, light settings) on 16 vCPUs, summing to 10 min.", "BLYP relaxation, 5 runs (spin-polarised): from 76 s (14 atoms, 300 k-points, 9 steps) to 18 min (28 atoms, 150 k-points, 6 steps) on 16 vCPUs (Intel Xeon), summing to 28 min.", "BLYP single point, with its SCF unconverged (14 atoms, 5×5×5 k-mesh, spin-polarised, light settings): 5.8 min on 4 vCPUs (Intel Xeon).", "BLYP single point with band energies, 5 runs (14 atoms, 576 k-points, spin-polarised): from 24 s (bands at 13 k-points) to 2.4 min (bands at 379 k-points) on 16 vCPUs (Intel Xeon), summing to 6.5 min.", "Together these used 14 vCPU-hours."]}}